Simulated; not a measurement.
{"step": "ScCp3* → ScCp2* + (Cp)*", "covered_by": "(Cp)*, 5 in the cell, or 2.5 a nm²", "abbreviations": {"Cp": "cyclopentadienyl, C5H5"}, "face": "Al₃Sc(111)", "about": "Part of a network of reactions for the thermal atomic layer deposition of Al3Sc on itself. The slab was cut from the crystal at rev-vdW-DF2's lattice (a = 4.094 Å), and is 7.3 Å thick, with its lowest 50% of atoms held and Al and Sc outermost. In rev-vdW-DF2 it had the lowest surface energy of 9 endings of 5 low-index faces that aren't polar, each in its smallest cell, at chemical potentials midway between those of the film's equilibria with its two neighbouring solids. In rev-vdW-DF2's tests of this slab with Cl, CO and an adatom, a finer k-mesh than the energies' moved an energy of adsorption by up to 0.03 eV (2.3%), a wider cell (where the site was the same) by 0.04 eV (2.8%), and more held layers by 0.11 eV (7.6%), where the percentages are of those energies' mean size.", "method": "Plane-wave PAW DFT in our DFT code. rev-vdW-DF2 made the structures and vibrations, from starts that learned potentials proposed, and r²SCAN+rVV10, optB88-vdW and RPBE are single points on those structures. optB88-vdW is close kin to rev-vdW-DF2, so their agreement shows little. RPBE has no dispersion, so it binds large fragments too weakly, to the slab and to each other. A star marks what is adsorbed. Energies are electronic, with no zero-point energy unless they say so. PET-MAD ran with D3 dispersion. The slab is Al84Sc28, with its lowest 56 atoms held, in a cell of 2.03 nm² by 27.5 Å, with a dipole correction. Its k-mesh is 2×2 shifted for structures and 2×2 shifted for energies, which are extrapolated from a Gaussian smearing of 0.2 eV. Each energy had a search for lower electronic states. rev-vdW-DF2's also tested for a magnet, and the other methods have spin only where it found one. In a bond or a structure the slab's atoms are marked (s) and the layer's (l), and z is from the slab's highest atom under the layer alone. Atoms count as bonded within 1.22 times the sum of their covalent radii plus 0.1 Å, and hollows of different stacking aren't told apart. Wavenumbers are with the slab held still, so by the reduced mass the stretch of a bond to one of its atoms is too low, by up to about half where that atom is much the lighter. The layer is held still too, so the stretch of a heavy atom's bond to one of its light atoms can be several times too low. The layer's copies are spectators, and whatever the equation names is added to them. Every structure has that same count, which stay whole on the slab but are arranged anew, and its energy is taken against the layer alone, as its own search arranged it, which needn't be the lowest way. What is added can squeeze the spectators into the rest of a small cell, which can cost more than on a wide face at this coverage. Only a metal atom that is added, bare or in a complex, may bond to spectators, and not if one of its ligands is their like. Any other bond to one counts as another species, and so as another step. Whether such a layer would form, or last at a process's temperature, isn't tested here. Each reactant and product is at its lowest found, in a cell of its own with the whole layer. But ScCp3* was sought by landing the free molecule, so a lower form may lie behind a barrier. A path may pass through such a form, and the values still count from the given one.", "the_layer_alone_in_rev-vdW-DF2": {"copies_by_their_bonds": {"C to 1 Sc (×5)": 5}}, "search": "The learned potential PET-MAD began 32 scans, tried tops in 80 further arrangements of the spectators, and refined the lowest. DFT tried 2 of its lowest paths, and a lower one may exist. Moves between sites, of the spectators too, are taken to be faster than the step.", "known_errors": ["Against 15 barriers of small molecules on Ru, Rh, Ir and NiAl, derived from measurements (three are those of functionals that match molecular beams, one of them RPBE), the mean absolute error was 0.41 eV (46% of the mean size) in rev-vdW-DF2, 0.50 (55%) in r²SCAN+rVV10, 0.35 (39%) in optB88-vdW and 0.16 (18%) in RPBE. On average rev-vdW-DF2 put the 7 from the gas 0.56 eV (77%) too low, the 5 splittings on the surface 0.29 eV (31%) too low and the 3 recombinations 0.28 eV (22%) too high. In rev-vdW-DF2, 29 differences between them of over 0.2 eV (0.87 on average) were 58% off, and 86% had the right sign. So rev-vdW-DF2 missed our pass mark (0.2 eV and 25%, with differences under 50% off and 85% right in sign). RPBE met it. Trends between faces are barely tested. No measured case had a halogen, a precursor or a large ligand, or was on Mo or a silicide.", "In all 26 whole reactions that were checked against tabulated enthalpies (of metal halides, carbonyls and RuO₄), all four methods put the way from the gaseous precursor to the film too far uphill, by a mean 1.6 to 1.9 eV a molecule (47% to 57% of the mean size). Their spread doesn't show this error, and how it's shared among the steps is unknown.", "That check is of clean faces. Among spectators only two values were checked, water's binding among O on Ru and CO's barrier to burning among O on Rh (with 0.44 of a layer, against the measured 0.5), and the mean absolute error was 0.18 eV (20% of the mean size) in rev-vdW-DF2, 0.33 (37%) in r²SCAN+rVV10, 0.18 (21%) in optB88-vdW and 0.27 (30%) in RPBE. These are too few for a pass.", "A lower arrangement may exist. A fragment that is no step's reactant has seldom had such a start.", "Of 161 random states and tops on covered faces, a search twice as long from another seed found one lower by over 0.1 eV for 29 (18%), by 1.12 eV at most, and only a higher one for 25. It found one for 1 of the 2 that had none.", "In 14 random cases with no spin in the narrower cells, VASP's r²SCAN+rVV10 gave the saddles' heights over their two ends within 0.008 eV of this program's on average (1.0% of their mean size), and 0.04 eV at worst."], "outcome": "On the lowest proposed path DFT couldn't converge this step's saddle, so the barrier is only an estimate, which may be too high or too low. The top is no stationary point: DFT relaxed it with its reacting coordinates held where PET-MAD's path was highest, and with springs on any other bond within the adsorbate that was about to part. Its distances from the slab were held too, as a first relaxation slid away from that point or was otherwise unsound. ", "in_rev-vdW-DF2": {"apart": {"ScCp3*": "C to 1 Sc (×5)"}, "at_the_top": {"bonds_to_the_slab_Å": {"C12–Sc(s)": [2.6], "C14–Sc(s)": [2.57], "C16–Sc(s)": [2.56], "C18–Sc(s)": [2.58], "C20–Sc(s)": [2.6]}, "own_bonds_Å": {"Sc1–C2": 2.4, "Sc1–C4": 2.4, "C2–C4": 1.43, "Sc1–C6": 2.42, "C4–C6": 1.43, "Sc1–C8": 2.44, "C6–C8": 1.42, "Sc1–C10": 2.42, "C2–C10": 1.43, "C8–C10": 1.42, "C12–C14": 1.42, "C14–C16": 1.42, "C16–C18": 1.42, "C12–C20": 1.42, "C18–C20": 1.42, "Sc1–C22": 2.43, "Sc1–C24": 2.47, "C22–C24": 1.42, "Sc1–C26": 2.44, "C24–C26": 1.42, "Sc1–C28": 2.39, "C26–C28": 1.43, "Sc1–C30": 2.38, "C22–C30": 1.43, "C28–C30": 1.43}, "bader_charge_e": -0.43, "bader_charges_e": {"Sc1": 1.57, "C2": -0.16, "C4": -0.18, "C6": -0.18, "C8": -0.16, "C10": -0.16, "C12": -0.16, "C14": -0.15, "C16": -0.15, "C18": -0.16, "C20": -0.19, "C22": -0.15, "C24": -0.14, "C26": -0.17, "C28": -0.27, "C30": -0.22}, "work_function_eV": {"the_layer_alone": 3.96, "with_it": 3.42}, "moment_of_the_cell_μB": 0.58, "wavenumbers_cm-1": "20 28 37 43 52 57 60 78 82 96 114 152 181 206 228 231 251 285 325 335 418 589 591 593 603 604 606 720 724 727 735 744 758 768 778 784 810 818 821 823 828 828 832 835 840 857 872 882 975 994 998 1002 1003 1017 1045 1046 1047 1052 1059 1071 1097 1108 1113 1242 1242 1254 1326 1341 1342 1342 1350 1350 1396 1411 1413 1416 1417 1419 2927 3082 3093 3114 3117 3121 3127 3132 3133 3134 3138 3142 3145 3147 3159", "to_the_nearest_spectators_Å": ["H19–H(l) 1.98", "H13–H(l) 2.04", "H17–H(l) 2.13"]}}, "notes": ["On the clean face's lowest proposed path DFT found no saddle, as it only falls towards the products, so there is no top to compare.", "In RPBE the reactant lies above the free molecule at this structure, so barriers and rates from that state mean little there."], "doubts": ["The barrier to getting through the layer from the gas has no estimate here, and may be what limits this step.", "Some of these results are doubtful; see the notes after them."], "notes_on_the_results": {"doubts": ["ScCp3*, with the layer, moves an atom of the slab by about 1.12 Å, so it doesn't simply lie on the face as that was cut.", "In rev-vdW-DF2 1 of 5 starts of ScCp3* didn't stay as they were. The lowest of those bonded to a spectator, or changed or pushed off one, 0.12 eV below the given state, which may be short-lived."]}, "run_times": ["a search for a fragment's layers with the learned potential PET-MAD (192 atoms): 4,096 s on 16 vCPUs (AMD EPYC).", "anneals by molecular dynamics, and relaxations with a learned potential, and not DFT (162 atoms): 142 s on one shared H100.", "relaxations with a learned potential, and not DFT (162 atoms): 2 s on one shared H100.", "rev-vdW-DF2 relaxation of a slab in our DFT code, 5 runs (162 atoms): 205 to 468 s each on 16 vCPUs (AMD EPYC).", "rev-vdW-DF2 single point on a slab in our DFT code, with a search for lower electronic states, 4 runs (162 to 193 atoms): 107 to 557 s each on 16 vCPUs (AMD EPYC, Intel Xeon).", "a search for a fragment's poses with the learned potential PET-MAD (143 atoms): 1,975 s on 16 vCPUs (AMD EPYC).", "a search for a step's saddles with the learned potential PET-MAD, 2 runs (143 to 193 atoms): 3,047 to 6,434 s each on 16 vCPUs (AMD EPYC).", "a search for a fragment's poses among spectators with the learned potential PET-MAD (193 atoms): 1,039 s on 16 vCPUs (AMD EPYC).", "rev-vdW-DF2 search for a saddle and its ends in our DFT code, with the learned potential PET-MAD choosing the steps (193 atoms): 3,555 s on 16 vCPUs (AMD EPYC).", "r²SCAN+rVV10 single point on a slab in our DFT code, with a search for lower electronic states, 2 runs (162 to 193 atoms): 118 to 447 s each on 16 vCPUs (AMD EPYC, Intel Xeon).", "optB88-vdW single point on a slab in our DFT code, with a search for lower electronic states, 2 runs (162 to 193 atoms): 44 to 500 s each on 16 vCPUs (AMD EPYC, Intel Xeon).", "RPBE single point on a slab in our DFT code, with a search for lower electronic states, 2 runs (162 to 193 atoms): 36 to 380 s each on 16 vCPUs (AMD EPYC, Intel Xeon).", "rev-vdW-DF2 relaxation of a held top in our DFT code, with the learned potential PET-MAD choosing the steps (193 atoms): 222 s on 16 vCPUs (AMD EPYC).", "rev-vdW-DF2 force constants of an adsorbate by finite differences in our DFT code, 6 runs (193 atoms): 1,292 to 4,251 s each on 16 vCPUs (AMD EPYC, Intel Xeon)."]}